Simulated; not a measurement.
{"formula": "MgMn(SeO4)2", "space_group": "I-4m2", "property": "phonon spectrum", "method": {"name": "harmonic phonons by finite displacements in r²SCAN+U", "program": "The DFT code for the forces and phonopy 4.13 for the interpolation, with our own scripts for the force constants and sums", "known_error": "In our tests of r²SCAN on magnetic insulators, mostly with a U, the highest optical frequency at Γ, without any longitudinal shift, was typically 1% from the measured one and at worst 35% (17 crystals), and the entropy, which lacks the spins' part, up to 22% too low (4)."}, "notes": ["The force constants are from frozen waves at 5 distinct wavevectors, on a superlattice that is at least 11 Å across.", "Its magnetic state has less symmetry than its space group, as has any distortion that comes with it, which can split modes, and where it makes two kinds of one named point, the softer is listed.", "The LO–TO splitting is from Born charges and ε∞ found by perturbation theory with PBEsol+U, on the crystal as relaxed in PBEsol+U, with a U of 3.9 eV on Mn, so the longitudinal modes and the highest frequency are less sure than the rest.", "The optical frequencies at Γ are without the shift of the longitudinal modes.", "The sums over the modes are given whether or not the crystal survives to each temperature, and leave out anharmonicity, thermal expansion and the spins' part.", "An instability between the calculated wavevectors could be missed, as could a weak one to a uniform strain.", "The Debye temperature is that of a Debye spectrum with the same mean frequency, and can lie far from the usual one, which rests on the sound waves.", "The dispersion's lines are in the reciprocal axes of the conventional cell, and run from Γ up to the wave that doubles the primitive cell. A point with * is interpolated, which is least sure for the lowest branches, and can make a real mode imaginary. At ζ = 0 the longitudinal modes have their shift for that direction. The moments make some equivalent directions unlike. Each line is only one of those, and its indices don't say which.", "Wavevectors q are in the reciprocal axes of the conventional cell.", "The remaining notes are on the crystal's structure and ground state.", "In our tests on oxides of divalent Mn or Ni, the gap in r²SCAN with a U was mostly too narrow, by up to 1.8 eV.", "r²SCAN+U can choose the wrong magnetic order, or give one to a crystal that really has none."], "structure": {"cell": {"a": 6.832, "c": 6.079}, "sites": [["Mg", "2a", 0, 0, 0], ["Mn", "2c", 0, 0.5, 0.25], ["Se", "2b", 0, 0, 0.5], ["Se", "2d", 0, 0.5, 0.75], ["O", "8i", 0.1836, 0, 0.6754], ["O", "8i", 0.3134, 0, 0.079]], "relaxed_in": "r²SCAN+U (U = 1.7 eV on Mn)", "starting_structure": "a calculated one from the Alexandria database"}, "values": {"has_imaginary_modes": false, "highest_frequency_cm-1": 953, "optical_frequencies_at_gamma_cm-1": [67, 80, 80, 128, 128, 152, 178, 178, 184, 202, 222, 222, 223, 236, 262, 262, 329, 329, 339, 370, 418, 418, 440, 453, 504, 837, 837, 851, 874, 876, 876, 890, 891], "highest_longitudinal_frequency_at_gamma_cm-1": 949, "frequencies_at_zone_boundary_cm-1": {"q = (1/2, 0, 1/2)": [66, 85, 88, 102, 114, 124, 144, 160, 176, 183, 188, 192, 201, 215, 218, 224, 252, 263, 268, 314, 344, 369, 384, 395, 407, 432, 482, 501, 841, 847, 848, 860, 871, 873, 891, 953], "q = (0, 0, 1)": [78, 78, 116, 119, 119, 128, 155, 155, 170, 175, 175, 178, 196, 217, 228, 228, 233, 233, 277, 290, 331, 331, 402, 408, 421, 421, 476, 505, 831, 831, 850, 868, 889, 889, 918, 920], "q = (1/2, 1/2, 0)": [96, 106, 111, 113, 136, 144, 147, 151, 163, 165, 173, 174, 191, 194, 212, 213, 222, 224, 289, 299, 362, 370, 390, 396, 420, 421, 481, 504, 838, 848, 854, 872, 900, 901, 902, 904]}, "dispersion_cm-1": {"(ζ, 0, 0)": {"ζ = 0": [0, 0, 0, 67, 80, 80, 128, 129, 152, 178, 184, 202, 219, 222, 223, 236, 249, 262, 265, 329, 339, 368, 370, 418, 418, 440, 453, 504, 837, 851, 874, 875, 876, 890, 891, 916], "ζ = 1/2*": [43, 77, 95, 117, 128, 129, 140, 149, 162, 176, 179, 184, 191, 202, 221, 222, 231, 237, 271, 315, 336, 370, 390, 404, 422, 424, 476, 507, 835, 852, 853, 871, 883, 884, 908, 923], "ζ = 1": [78, 78, 116, 119, 119, 128, 155, 155, 170, 175, 175, 178, 196, 217, 228, 228, 233, 233, 277, 290, 331, 331, 402, 408, 421, 421, 476, 505, 831, 831, 850, 868, 889, 889, 918, 920]}, "(ζ, ζ, 0)": {"ζ = 0": [0, 0, 0, 67, 80, 80, 128, 129, 152, 178, 184, 202, 219, 222, 223, 236, 249, 262, 265, 329, 339, 368, 370, 418, 418, 440, 453, 504, 837, 851, 874, 875, 876, 890, 891, 916], "ζ = 1/4*": [51, 58, 80, 96, 110, 123, 129, 142, 144, 170, 188, 190, 207, 209, 220, 226, 237, 251, 264, 326, 342, 373, 393, 395, 414, 434, 470, 504, 835, 853, 862, 872, 884, 894, 900, 915], "ζ = 1/2": [96, 106, 111, 113, 136, 144, 147, 151, 163, 165, 173, 174, 191, 194, 212, 213, 222, 224, 289, 299, 362, 370, 390, 396, 420, 421, 481, 504, 838, 848, 854, 872, 900, 901, 902, 904]}, "(0, 0, ζ)": {"ζ = 0": [0, 0, 0, 67, 80, 80, 128, 129, 152, 178, 178, 202, 221, 222, 222, 236, 262, 262, 329, 329, 334, 339, 370, 418, 418, 440, 482, 504, 837, 837, 851, 874, 876, 876, 890, 949], "ζ = 1/2*": [65, 65, 85, 85, 103, 115, 115, 137, 176, 197, 202, 202, 204, 216, 216, 253, 259, 259, 280, 322, 338, 338, 373, 407, 407, 437, 482, 498, 839, 840, 852, 870, 872, 872, 881, 952], "ζ = 1": [78, 78, 116, 119, 119, 128, 155, 155, 170, 175, 175, 178, 196, 217, 228, 228, 233, 233, 277, 290, 331, 331, 402, 408, 421, 421, 476, 505, 831, 831, 850, 868, 889, 889, 918, 920]}}, "density_of_states": {"bin_width_cm-1": 50, "percent_of_modes": [1, 7, 12, 14, 13, 5, 5, 6, 8, 3, 2, 0, 0, 0, 0, 0, 5, 13, 3, 0]}, "mean_frequency_cm-1": 385, "mean_frequency_by_element_cm-1": {"Mg": 204, "Mn": 174, "Se": 341, "O": 444}, "debye_temperature_of_the_mean_frequency_K": 738, "widest_gap_cm-1": 324, "branch_groups": [{"branches": 26, "range_cm-1": [0, 440], "kinetic_energy_percent": {"O": 61, "Se": 17, "Mn": 11, "Mg": 11}}, {"branches": 1, "range_cm-1": [453, 487], "kinetic_energy_percent": {"O": 75, "Se": 22}}, {"branches": 1, "range_cm-1": [498, 507], "kinetic_energy_percent": {"O": 73, "Se": 23}}, {"branches": 8, "range_cm-1": [831, 953], "kinetic_energy_percent": {"O": 85, "Se": 15}}], "zero_point_energy_meV_per_atom": 71.5, "vibrational_free_energy_meV_per_atom": {"50 K": 71, "100 K": 69, "200 K": 59, "298 K": 41, "600 K": -48, "1000 K": -221}, "vibrational_entropy_J_per_K_mol_atoms": {"50 K": 1.5, "100 K": 5.6, "200 K": 14.0, "298 K": 20.8, "600 K": 35.3, "1000 K": 47.2}, "isochoric_heat_capacity_J_per_K_mol_atoms": {"50 K": 3.4, "100 K": 8.9, "200 K": 15.2, "298 K": 18.5, "600 K": 22.6, "1000 K": 24.0}, "isochoric_specific_heat_at_298_K_J_per_g_K": 0.607, "mean_on_site_force_constant_N_per_m": {"Mg": 69, "Mn": 114, "Se": 946, "O": 266}, "rms_displacement_along_one_axis_at_298_K_Å": {"Mg": 0.11, "Mn": 0.091, "Se": 0.08, "O": 0.114}, "rms_displacement_along_one_axis_at_0_K_Å": {"Mg": 0.062, "Mn": 0.046, "Se": 0.036, "O": 0.064}, "rms_displacement_by_axis_at_298_K_Å": {"Mg": {"c": 0.102, "perpendicular to c": 0.114}, "Mn": {"c": 0.082, "perpendicular to c": 0.095}, "Se": {"c": 0.07, "perpendicular to c": 0.085}, "O": {"c": 0.103, "perpendicular to c": 0.119}}}, "ground_state": {"method": "r²SCAN+U", "program": "dft", "energy_above_hull_meV_per_atom": 98, "magnetic_order": "antiferromagnetic"}, "notes_on_the_results": {"notes": ["The zone's boundary is listed only where a wave doubles the cell. The softest mode there has 46% of its kinetic energy on O, 36% on Se and 18% on Mn, and moves the atoms mostly perpendicular to c. O moves furthest.", "The forces are those of its calculated antiferromagnetic order at 0 K."]}, "run_times": {"this_property": ["r²SCAN+U single point (24 atoms, 64 k-points, spin-polarised): 49 s on 4 vCPUs (AMD EPYC).", "r²SCAN+U single point, 86 runs (spin-polarised): from 10 s (24 atoms, 64 k-points) to 55 s (48 atoms, 32 k-points) on 16 vCPUs, summing to 42 min.", "PBEsol+U single point (24 atoms, 32 k-points, spin-polarised): 15 s on 4 vCPUs (AMD EPYC).", "PBEsol+U single point (24 atoms, 144 k-points, spin-polarised): 19 s on 16 vCPUs (AMD EPYC).", "PBEsol+U relaxation (24 atoms, 32 k-points, spin-polarised, 6 steps): 14 s on 16 vCPUs (AMD EPYC).", "PBEsol+U single point with band energies, 2 runs (24 atoms, 144 k-points, spin-polarised): 21 s (bands at 15 k-points) and 33 s (bands at 57 k-points) on 16 vCPUs (AMD EPYC).", "PBEsol+U DFPT permittivity and Born charges with their ground state (24 atoms, 48 k-points, further k-points of its own for the field's response, spin-polarised): 50 s on 16 vCPUs (AMD EPYC).", "phonopy, phonon spectrum and thermal properties from given force constants (12 atoms): 6 s on 4 vCPUs (Intel Xeon).", "phonopy, phonon density of states from given force constants (12 atoms): 3 s on 4 vCPUs (Intel Xeon).", "phonopy, phonon dispersion from given force constants (12 atoms): 1 s on 4 vCPUs (Intel Xeon).", "Together these used 12 vCPU-hours."]}}